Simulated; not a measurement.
{"formula": "CeIr5", "space_group": "P6/mmm", "property": "magnetic moments under pressure", "method": {"name": "r²SCAN, from cells of slightly less and more volume with the shape and atoms relaxed, at 0 K", "program": "dft", "known_error": "In our tests of r²SCAN on three strongly magnetic metals, the net moment's fall with pressure was within 12% of the measured one in two of them, but three times too small in YFe₂, and in 29 crystals whose d ln m/d ln V was 1 or more, another meta-GGA found no magnetic order in half, and typically differed by a factor of two in the rest."}, "notes": ["The values leave out spin–orbit coupling.", "The remaining notes are on the crystal's structure and ground state.", "r²SCAN leaves the 4f electron of trivalent Ce at the Fermi level, which can make an insulator a metal. A partly filled 4f shell has several states in r²SCAN, and a calculation can end in one that is up to 0.1 eV per atom above the lowest."], "caution": "The crystal's structure or ground state is in some doubt; see the notes after the results.", "structure": {"cell": {"a": 5.264, "c": 4.335}, "sites": [["Ce", "1a", 0, 0, 0], ["Ir", "2c", "1/3", "2/3", 0], ["Ir", "3g", 0.5, 0, 0.5]], "relaxed_in": "r²SCAN", "starting_structure": "a measured one from the Crystallography Open Database"}, "values": {"log_moment_slope_with_log_volume": 12.5, "hydrostatic_bulk_modulus_GPa": 252}, "ground_state": {"method": "r²SCAN", "program": "dft", "energy_above_hull_meV_per_atom": 59, "magnetic_order": "ferromagnetic", "kind_of_order_is_decided_in_this_method": false}, "notes_on_the_results": {"notes": ["With 2% less and more volume (steps of 0.02 in ln V), and the shape and atoms relaxed, in the same magnetic order, the pressure changes by +5.28 and −4.78 GPa, which is a bulk modulus of 252 GPa. Each 1% of volume changes a by 0.38% and c by 0.24%.", "The integral of the spin density's size, which is 0.06 μB per atom, changes by −25.19% when squeezed and by +24.88% when stretched, so d ln m/d ln V is 12.52. The net moment changes by −0.044 and +0.029 μB per formula unit.", "The remaining notes are on the crystal's structure and ground state.", "The magnetic order is undecided, since the lowest states are too close to rank with confidence. DFT often gives a metal weak moments that the real one lacks, so this one's may not be real."]}, "run_times": {"this_property": ["r²SCAN relaxation in a fixed cell, 5 runs (6 atoms, 1,200 k-points, spin-polarised, 1 step): 37 to 60 s each on 16 vCPUs (AMD EPYC), summing to 3.8 min."]}}